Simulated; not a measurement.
{"formula": "GaV2O6", "space_group": "Cm", "property": "band gap and magnetic moments under pressure", "method": {"name": "r²SCAN+U (U = 1 eV on V), from cells of slightly less and more volume with the shape and atoms relaxed, at 0 K", "program": "dft", "known_error": "In our tests of r²SCAN on nine mostly stiff crystals without moments, the gap's dE/d ln V was on average 1.0 eV from the measured one and its dE/dP 7 meV per GPa, though a soft crystal's error per GPa can be many times that, and those tests say nothing of a magnet's slopes."}, "notes": ["The remaining notes are on the crystal's structure and ground state.", "r²SCAN+U can choose the wrong magnetic order, or give one to a crystal that really has none.", "A U can give moments to a compound with one d electron that really has none, as it does the metal SrVO₃, and VO₂, whose ions really pair."], "caution": "Some of these results are doubtful; see the notes after them.", "values": {"gap_slope_with_pressure_meV_per_GPa": -30.0, "gap_slope_with_log_volume_eV": 1.89, "least_direct_gap_slope_with_log_volume_eV": 1.5, "log_moment_slope_with_log_volume": 0.0, "hydrostatic_bulk_modulus_GPa": 63.0}, "structure": {"cell": {"a": 9.725, "b": 3.319, "c": 6.968, "beta": 95.01}, "sites": [["Ga", "2a", 0, 0, 0], ["V", "2a", 0.2427, 0, 0.6736], ["V", "2a", 0.7269, 0, 0.294], ["O", "2a", 0.091, 0, 0.765], ["O", "2a", 0.1722, 0, 0.3825], ["O", "2a", 0.3675, 0, 0.8583], ["O", "2a", 0.5891, 0, 0.0893], ["O", "2a", 0.7855, 0, 0.5844], ["O", "2a", 0.8737, 0, 0.1889]], "relaxed_in": "r²SCAN+U (U = 1 eV on V)", "starting_structure": "a calculated one from the Alexandria database"}, "ground_state": {"method": "r²SCAN+U", "program": "dft", "energy_above_hull_meV_per_atom": 79, "band_gap_eV": 0.6, "magnetic_order": "ferromagnetic", "kind_of_order_is_decided_in_this_method": false}, "notes_on_the_results": {"notes": ["With 2% less and more volume (steps of 0.02 in ln V), and the shape and atoms relaxed, in the same magnetic order, the pressure changes by +1.32 and −1.20 GPa, which is a bulk modulus of 63.0 GPa. Each 1% of volume changes a by 0.60%, b by 0.40% and c by −0.02%, and the angles too.", "The r²SCAN+U gap changes by −34 meV when squeezed and by +41 meV when stretched, so dE/d ln V is 1.89 eV and dE/dP is −30.0 meV per GPa.", "The least direct gap changes by −33 meV when squeezed and by +27 meV when stretched, so its dE/d ln V is 1.50 eV and its dE/dP is −23.9 meV per GPa.", "The integral of the spin density's size, which is 0.14 μB per atom, changes by +0.02% when squeezed and by +0.01% when stretched, so d ln m/d ln V is 0.00. The net moment doesn't change.", "Its elastic constants didn't settle whether the structure is mechanically stable, and these results are for it with its symmetry kept.", "The remaining notes are on the crystal's structure and ground state.", "The magnetic order is undecided, since the lowest states are too close to rank with confidence.", "The gap depends on the order: in r²SCAN+U and on the same k-points, another state, with opposed spins and no net moment, has a gap that is 0.08 eV wider."]}, "run_times": {"this_property": ["r²SCAN+U relaxation in a fixed cell, 9 runs (9 atoms, 384 k-points, spin-polarised): from 21 s (2 steps) to 66 s (9 steps) on 16 vCPUs (AMD EPYC), summing to 7.1 min.", "r²SCAN+U single point with band energies, 3 runs (9 atoms, 384 k-points, bands at 82 k-points, spin-polarised): 19 to 20 s each on 16 vCPUs (AMD EPYC), summing to 58 s.", "Together these used 2.2 vCPU-hours."]}}